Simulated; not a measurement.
{"step": "NbI5* + SiI3* → NbI4* + SiI4*", "face": "NbSi₂(10-12)", "about": "Part of a network of reactions for the thermal atomic layer deposition of NbSi2 on itself. The slab was cut from the crystal at rev-vdW-DF2's lattice (a = 4.810, c = 6.607 Å), and is 7.6 Å thick, with its lowest 52% of atoms held and Si outermost. In rev-vdW-DF2 it had the lowest surface energy, by only 1 to 3%, of 24 endings of 6 low-index faces that aren't polar, each in its smallest cell, at chemical potentials midway between those of the film's equilibria with its two neighbouring solids. In rev-vdW-DF2's tests of this slab with Cl, CO and an adatom, a finer k-mesh than the energies' moved an energy of adsorption by up to 0.006 eV (0.5%), a wider cell (where the site was the same) by 0.01 eV (1.0%), and more held layers by 0.03 eV (2.5%), where the percentages are of those energies' mean size.", "method": "Plane-wave PAW DFT in our DFT code. rev-vdW-DF2 made the structures and vibrations, from starts that learned potentials proposed, and r²SCAN+rVV10, optB88-vdW and RPBE are single points on those structures. optB88-vdW is close kin to rev-vdW-DF2, so their agreement shows little, and RPBE has no dispersion, so it binds large fragments too weakly. A star marks what is adsorbed. Each fragment is alone in its cell on a clean face, where a film that grows is crowded and rough. Energies are electronic, with no zero-point energy unless they say so. The slab is Nb36Si80, with its lowest 60 atoms held, in a cell of 2.05 nm² by 25 Å, with a dipole correction. Its k-mesh is 2×2 shifted for structures and 2×2 shifted for energies, which are extrapolated from a Gaussian smearing of 0.2 eV. Each energy had a search for lower electronic states. rev-vdW-DF2's also tested for a magnet, and the other methods have spin only where it found one. Wavenumbers are with the slab held still, so by the reduced mass the stretch of a bond to one of its atoms is too low, by up to about half where that atom is much the lighter. Reactants and products are each at their lowest found, and apart, from runs that aren't among those timed here. For a metal complex that any cycle doses, a whole silane, H2, O2, O3 and N2O, that is only among the forms in which it lands from the gas. Atoms count as bonded within 1.22 times the sum of their covalent radii plus 0.1 Å, and hollows of different stacking aren't told apart.", "search": "The learned potential PET-MAD began 36 scans and 80 guesses with the bonds half made, and refined the lowest, which it also tried at 24 other places. Another learned potential climbed from 32 copies of the lowest tops. DFT tried 2 of the lowest paths, and a lower one may exist. Moves between sites and conformers are taken to be faster than the step. One calculator jumped between all these structures, which is the likely cause of any warning on its trajectory's energy.", "known_errors": ["Against 15 barriers of small molecules on Ru, Rh, Ir and NiAl, derived from measurements (three are those of functionals that match molecular beams, one of them RPBE), the mean absolute error was 0.41 eV (46% of the mean size) in rev-vdW-DF2, 0.50 (55%) in r²SCAN+rVV10, 0.35 (39%) in optB88-vdW and 0.16 (18%) in RPBE. On average rev-vdW-DF2 put the 7 from the gas 0.56 eV (77%) too low, the 5 splittings on the surface 0.29 eV (31%) too low and the 3 recombinations 0.28 eV (22%) too high. In rev-vdW-DF2, 29 differences between them of over 0.2 eV (0.87 on average) were 58% off, and 86% had the right sign. So rev-vdW-DF2 missed our pass mark (0.2 eV and 25%, with differences under 50% off and 85% right in sign). RPBE met it. Trends between faces are barely tested. No measured case had a halogen, a precursor or a large ligand, or was on Mo or a silicide.", "In all 26 whole reactions that were checked against tabulated enthalpies (of metal halides, carbonyls and RuO₄), all four methods put the way from the gaseous precursor to the film too far uphill, by a mean 1.6 to 1.9 eV a molecule (47% to 57% of the mean size). Their spread doesn't show this error, and how it's shared among the steps is unknown.", "A random 162 steps were searched again on PET-MAD alone, about three times as hard and from another seed. In rev-vdW-DF2 its top was over 0.1 eV lower (about 14% of a typical barrier) in 24, and that much higher in 11. Only 10 of the lower ones were converged saddles that lead to the products, and those were at most 0.5 eV lower.", "As a test of the program alone, VASP made r²SCAN+rVV10 single points on the same structures for 1099 steps of smaller fragments without spin. Its barriers differed from our DFT code's by a mean 0.004 eV (0.6% of their mean size), and by at most 0.03."], "outcome": "The top is a saddle that was converged on DFT's forces, with a negative curvature along its mode. DFT relaxations from its two sides gave the structures before and after it. Those could stop at 0.05 eV/Å, so either may be a shelf and no true minimum.", "top_above_the_reactants_eV": {"r²SCAN+rVV10": 0.57, "optB88-vdW": 0.54, "RPBE": 0.88}, "reaction_energy_eV": {"rev-vdW-DF2": 0.24, "r²SCAN+rVV10": -0.13, "optB88-vdW": 0.21, "RPBE": 0.12, "range": "0.37 eV, 211% of their mean size (0.37 eV without RPBE)", "signs": "differ"}, "rates": {"about": "By transition-state theory, at kT/h over the highest in free energy of the top and the two sides, with no tunnelling, diffusion or count of equivalent paths. Where two fragments meet, a constant is per site, and is to be multiplied by both coverages. The adsorbate's atoms vibrate harmonically on a rigid slab, with imaginary modes and those under 50 cm⁻¹ raised to that, which understates the entropy of what is loosely bound.", "°C": [200, 300, 400], "forward": {"rev-vdW-DF2_zero_point_change_to_the_top_eV": -0.01, "rev-vdW-DF2_prefactor_over_the_top_at_300_°C_per_s": "7.0e+12", "log10_rate_constant_per_s": {"rev-vdW-DF2": [6.2, 7.4, 8.2], "r²SCAN+rVV10": [6.8, 7.9, 8.6], "optB88-vdW": [7.2, 8.2, 8.9], "RPBE": [3.6, 5.2, 6.3], "range": [3.6, 3.0, 2.6], "range_without_RPBE": [1.0, 0.8, 0.7]}}, "backward": {"rev-vdW-DF2_zero_point_change_to_the_top_eV": -0.02, "rev-vdW-DF2_prefactor_over_the_top_at_300_°C_per_s": "5.1e+12", "log10_rate_constant_per_s": {"rev-vdW-DF2": [8.7, 9.4, 9.9], "r²SCAN+rVV10": [5.4, 6.7, 7.6], "optB88-vdW": [9.4, 10.0, 10.4], "RPBE": [4.8, 6.2, 7.2], "range": [4.6, 3.8, 3.2], "range_without_RPBE": [4.0, 3.3, 2.8]}}}, "in_rev-vdW-DF2": {"apart": {"NbI5*": "Nb to 2 Nb and 4 Si; I to 1 Nb and 1 Si; I to 1 Nb; I to 1 Si (×2)", "SiI3*": "I to 1 Nb and 1 Si; Si to 1 Nb", "NbI4*": "Nb to 2 Nb and 4 Si; I to 1 Nb and 1 Si (×2); I to 1 Si; I to 1 Nb", "SiI4*": "I to 1 Nb"}, "along_the_path": {"before": {"eV_against_the_top_on_the_structures_mesh": -0.11, "parting_Nb1–I6_Å": 2.91, "forming_I6–Si8_Å": 4.21, "bonded": "Nb to 3 Nb and 2 Si; I to 1 Nb (×3); I to 2 Nb and 1 Si; I to 1 Si; Si to 1 Si"}, "top": {"eV_against_the_top_on_the_structures_mesh": 0.0, "parting_Nb1–I6_Å": 3.06, "forming_I6–Si8_Å": 3.31, "bonded": "Nb to 1 Nb and 2 Si; I to 1 Nb (×2); I to 2 Nb and 1 Si; Si to 1 Si; I to 1 Nb and 1 Si"}, "after": {"eV_against_the_top_on_the_structures_mesh": -1.37, "parting_Nb1–I6_Å": 5.15, "forming_I6–Si8_Å": 2.51, "bonded": "Nb to 3 Nb and 3 Si; I to 2 Nb; I to 1 Nb; I to 2 Nb and 1 Si; Si to 1 Si; I to 1 Nb and 1 Si"}}, "at_the_top": {"bonds_to_the_slab_Å": {"Nb1–Si(s)": [2.55, 2.57], "Nb1–Nb(s)": [3.4], "I2–Nb(s)": [3.0], "I3–Nb(s)": [2.92], "I4–Si(s)": [3.0], "I4–Nb(s)": [3.0, 3.01], "Si8–Si(s)": [2.44], "I10–Si(s)": [2.76], "I10–Nb(s)": [2.97]}, "own_bonds_Å": {"Nb1–I2": 2.91, "Nb1–I3": 2.89, "Nb1–I4": 3.0, "Nb1–I5": 2.79, "Nb1–I6": 3.06, "I7–Si8": 2.48, "Si8–I9": 2.49, "Si8–I10": 2.97}, "bader_charge_e": -1.0, "bader_charges_e": {"Nb1": 1.17, "I2": -0.41, "I3": -0.36, "I4": -0.34, "I5": -0.44, "I6": -0.39, "I7": -0.39, "Si8": 0.82, "I9": -0.36, "I10": -0.31}, "work_function_eV": {"clean": 4.98, "with_it": 5.03}, "largest_move_of_a_slab_atom_Å": 0.69, "wavenumbers_cm-1": "105i 9 22 31 34 36 37 43 45 49 53 56 67 69 74 78 84 87 91 97 100 101 107 108 112 164 175 203 351 358", "structure_Å": "Nb1 0.00 0.00 1.60; I2 1.12 2.67 1.88; I3 2.72 -0.75 2.22; I4 -1.54 -2.57 1.57; I5 -0.23 -0.22 4.38; I6 -2.82 1.05 2.13; I7 -6.57 -1.00 3.32; Si8 -6.11 1.25 2.39; I9 -5.57 2.93 4.14; I10 -8.80 2.46 2.05; Nb(s) -1.60 -1.25 -1.13; Si(s) -0.84 1.30 -0.42; Si(s) 0.78 -1.73 -0.13; Nb(s) 1.61 2.34 -1.07; Nb(s) 3.05 -0.55 -0.67; Nb(s) -0.25 -4.10 -0.68; Si(s) -6.05 1.59 -0.03; Nb(s) -8.06 3.02 -0.77; Si(s) -10.35 1.78 -0.12"}}, "notes": ["SiI4* is taken as it lands from the gas, with no full bond from its Si to the slab. A form with one may be much lower, and may be the one in which it lands on another face.", "Whatever has over nine atoms other than H is in a wider cell than the rest. Each energy is taken against its own cell's clean slab.", "Past the top further bonds part, to give NbI4* + SiI3* + I*, so the path doesn't end at the equation's products, and any backward rate follows only from detailed balance."], "doubts": ["Some of these results are doubtful; see the notes after them."], "notes_on_the_results": {"doubts": ["NbI4* moves an atom of the slab by 0.95 Å, so it doesn't simply lie on the face as that was cut."]}, "run_times": ["a search for a fragment's poses with the learned potential PET-MAD (122 atoms): 2,178 s on 16 vCPUs (Intel Xeon).", "a search for a step's saddles with the learned potential PET-MAD (126 atoms): 4,510 s on 16 vCPUs (AMD EPYC).", "rev-vdW-DF2 search for a saddle and its ends in our DFT code, with the learned potential PET-MAD choosing the steps (126 atoms): 6,309 s on 16 vCPUs (Intel Xeon).", "rev-vdW-DF2 relaxation of a slab in our DFT code (116 atoms): 73 s on 16 vCPUs (AMD EPYC).", "rev-vdW-DF2 single point on a slab in our DFT code, with a search for lower electronic states, 3 runs (116 to 126 atoms): 48 to 910 s each on 16 vCPUs (AMD EPYC, Intel Xeon).", "r²SCAN+rVV10 single point on a slab in our DFT code, with a search for lower electronic states, 2 runs (116 to 126 atoms): 129 to 156 s each on 16 vCPUs (AMD EPYC).", "optB88-vdW single point on a slab in our DFT code, with a search for lower electronic states, 2 runs (116 to 126 atoms): 54 to 110 s each on 16 vCPUs (AMD EPYC).", "RPBE single point on a slab in our DFT code, with a search for lower electronic states, 2 runs (116 to 126 atoms): 35 to 42 s each on 16 vCPUs (AMD EPYC).", "searches for saddles and their ends with a learned potential, and not DFT (126 atoms): 25 s on one shared H100.", "rev-vdW-DF2 force constants of an adsorbate by finite differences in our DFT code, 2 runs (126 atoms): 914 to 2,215 s each on 16 vCPUs (Intel Xeon)."]}